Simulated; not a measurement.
{"step": "CH3CHC* → CH2CHC* + H*", "face": "TaSi₂(10-12)", "about": "Part of a network of reactions for the thermal atomic layer deposition of TaSi2 on itself. The slab was cut from the crystal at rev-vdW-DF2's lattice (a = 4.800, c = 6.586 Å), and is 7.6 Å thick, with its lowest 52% of atoms held and Si outermost. In rev-vdW-DF2 it had the lowest surface energy of 24 endings of 6 low-index faces that aren't polar, each in its smallest cell, at chemical potentials midway between those of the film's equilibria with its two neighbouring solids. In rev-vdW-DF2's tests of this slab with Cl, CO and an adatom, a finer k-mesh than the energies' moved an energy of adsorption by up to 0.009 eV (0.6%), a wider cell (where the site was the same) by 0.01 eV (0.7%), and more held layers by 0.06 eV (3.8%), where the percentages are of those energies' mean size.", "method": "Plane-wave PAW DFT in our DFT code. rev-vdW-DF2 made the structures and vibrations, from starts that learned potentials proposed, and r²SCAN+rVV10, optB88-vdW and RPBE are single points on those structures. optB88-vdW is close kin to rev-vdW-DF2, so their agreement shows little, and RPBE has no dispersion, so it binds large fragments too weakly. A star marks what is adsorbed. Each fragment is alone in its cell on a clean face, where a film that grows is crowded and rough. Energies are electronic, with no zero-point energy unless they say so. The slab is Ta27Si60, with its lowest 45 atoms held, in a cell of 1.53 nm² by 25 Å, with a dipole correction. Its k-mesh is 2×2 shifted for structures and 3×3 shifted for energies, which are extrapolated from a Gaussian smearing of 0.2 eV. Each energy had a search for lower electronic states. rev-vdW-DF2's also tested for a magnet, and the other methods have spin only where it found one. Wavenumbers are with the slab held still, so by the reduced mass the stretch of a bond to one of its atoms is too low, by up to about half where that atom is much the lighter. Reactants and products are each at their lowest found, and apart, from runs that aren't among those timed here. Atoms count as bonded within 1.22 times the sum of their covalent radii plus 0.1 Å, and hollows of different stacking aren't told apart.", "search": "The learned potential PET-MAD began 18 scans and 40 guesses with the bonds half made, and refined the lowest, which it also tried at 24 other places. Another learned potential climbed from 32 copies of the lowest tops. DFT tried 4 of the lowest paths, and a lower one may exist. Moves between sites and conformers are taken to be faster than the step. One calculator jumped between all these structures, which is the likely cause of any warning on its trajectory's energy.", "known_errors": ["Against 15 barriers of small molecules on Ru, Rh, Ir and NiAl, derived from measurements (three are those of functionals that match molecular beams, one of them RPBE), the mean absolute error was 0.41 eV (46% of the mean size) in rev-vdW-DF2, 0.50 (55%) in r²SCAN+rVV10, 0.35 (39%) in optB88-vdW and 0.16 (18%) in RPBE. On average rev-vdW-DF2 put the 7 from the gas 0.56 eV (77%) too low, the 5 splittings on the surface 0.29 eV (31%) too low and the 3 recombinations 0.28 eV (22%) too high. In rev-vdW-DF2, 29 differences between them of over 0.2 eV (0.87 on average) were 58% off, and 86% had the right sign. So rev-vdW-DF2 missed our pass mark (0.2 eV and 25%, with differences under 50% off and 85% right in sign). RPBE met it. Trends between faces are barely tested. No measured case had a halogen, a precursor or a large ligand, or was on Mo or a silicide.", "A random 162 steps were searched again on PET-MAD alone, about three times as hard and from another seed. In rev-vdW-DF2 its top was over 0.1 eV lower (about 14% of a typical barrier) in 24, and that much higher in 11. Only 10 of the lower ones were converged saddles that lead to the products, and those were at most 0.5 eV lower.", "As a test of the program alone, VASP made r²SCAN+rVV10 single points on the same structures for 1099 steps of smaller fragments without spin. Its barriers differed from our DFT code's by a mean 0.004 eV (0.6% of their mean size), and by at most 0.03."], "outcome": "The top is a saddle that was converged on DFT's forces, with a negative curvature along its mode. DFT relaxations from its two sides gave the structures before and after it. Those could stop at 0.05 eV/Å, so either may be a shelf and no true minimum.", "top_above_the_reactants_eV": {"rev-vdW-DF2": 1.0, "r²SCAN+rVV10": 0.99, "optB88-vdW": 0.96, "RPBE": 0.99, "range": "0.04 eV, 4% of their mean size (0.04 eV without RPBE)"}, "reaction_energy_eV": {"rev-vdW-DF2": -0.03, "r²SCAN+rVV10": -0.14, "optB88-vdW": 0.01, "RPBE": 0.2, "range": "0.34 eV, of values near zero (0.15 eV without RPBE)", "signs": "differ, but only by RPBE's"}, "rates": {"about": "By transition-state theory, at kT/h over the highest in free energy of the top and the two sides, with no tunnelling, diffusion or count of equivalent paths. Where two fragments meet, a constant is per site, and is to be multiplied by both coverages. The adsorbate's atoms vibrate harmonically on a rigid slab, with imaginary modes and those under 50 cm⁻¹ raised to that, which understates the entropy of what is loosely bound.", "°C": [200, 300, 400], "forward": {"rev-vdW-DF2_zero_point_change_to_the_top_eV": -0.16, "rev-vdW-DF2_prefactor_over_the_top_at_300_°C_per_s": "3.6e+12", "log10_rate_constant_per_s": {"rev-vdW-DF2": [3.6, 5.2, 6.3], "r²SCAN+rVV10": [3.7, 5.3, 6.4], "optB88-vdW": [4.0, 5.5, 6.6], "RPBE": [3.7, 5.3, 6.4], "range": [0.4, 0.3, 0.3], "range_without_RPBE": [0.4, 0.3, 0.3]}}, "backward": {"rev-vdW-DF2_zero_point_change_to_the_top_eV": -0.04, "rev-vdW-DF2_prefactor_over_the_top_at_300_°C_per_s": "2.0e+13", "log10_rate_constant_per_s": {"rev-vdW-DF2": [2.6, 4.6, 5.9], "r²SCAN+rVV10": [1.5, 3.7, 5.1], "optB88-vdW": [3.4, 5.2, 6.5], "RPBE": [5.3, 6.7, 7.8], "range": [3.8, 3.0, 2.7], "range_without_RPBE": [1.9, 1.5, 1.4]}}}, "in_rev-vdW-DF2": {"apart": {"CH3CHC*": "C to 1 Si and 2 Ta; C to 1 Ta", "CH2CHC*": "C to 1 Si and 2 Ta; C to 1 Ta; C to 1 Si and 1 Ta", "H*": "H to 1 Si and 1 Ta"}, "along_the_path": {"before": {"eV_against_the_top_on_the_structures_mesh": -0.66, "parting_C4–H7_Å": 1.1, "bonded": "C to 2 Si and 1 Ta"}, "top": {"eV_against_the_top_on_the_structures_mesh": 0.0, "parting_C4–H7_Å": 1.63, "bonded": "C to 2 Si and 1 Ta; H to 1 Si"}, "after": {"eV_against_the_top_on_the_structures_mesh": -0.38, "parting_C4–H7_Å": 2.98, "bonded": "C to 2 Si and 1 Ta; H to 1 Si and 1 Ta"}}, "at_the_top": {"bonds_to_the_slab_Å": {"C1–Si(s)": [1.86, 1.91], "C1–Ta(s)": [2.36], "H7–Si(s)": [1.67]}, "own_bonds_Å": {"C1–C2": 1.43, "C2–H3": 1.1, "C2–C4": 1.38, "C4–H5": 1.09, "C4–H6": 1.09}, "bader_charge_e": -1.89, "bader_charges_e": {"C1": -1.61, "C2": 0.01, "H3": 0.02, "C4": -0.08, "H5": 0.04, "H6": 0.03, "H7": -0.3}, "work_function_eV": {"clean": 4.94, "with_it": 4.71}, "d_band_centre_of_the_bonded_atoms_when_clean_eV": 0.57, "largest_move_of_a_slab_atom_Å": 0.45, "wavenumbers_cm-1": "846i 115 231 256 301 386 459 654 694 724 881 971 1025 1102 1164 1270 1392 1501 3005 3021 3112", "structure_Å": "C1 0.00 0.00 0.33; C2 0.59 -0.54 1.52; H3 0.14 -1.45 1.93; C4 1.76 -0.07 2.10; H5 2.15 -0.55 3.00; H6 2.05 0.98 1.95; H7 2.90 -0.48 1.01; Ta(s) -0.12 -1.38 -1.59; Si(s) 0.77 1.36 -0.67; Si(s) -1.89 -0.08 0.06; Si(s) 3.75 -0.06 -0.37"}}, "doubts": ["Some of these results are doubtful; see the notes after them."], "notes_on_the_results": {"doubts": ["CH2CHC* moves an atom of the slab by 0.87 Å, so it doesn't simply lie on the face as that was cut."]}, "run_times": ["a search for a fragment's poses with the learned potential PET-MAD (94 atoms): 572 s on 16 vCPUs (AMD EPYC).", "a search for a step's saddles with the learned potential PET-MAD (94 atoms): 1,016 s on 16 vCPUs (AMD EPYC).", "rev-vdW-DF2 search for a saddle and its ends in our DFT code, with the learned potential PET-MAD choosing the steps, 2 runs (94 atoms): 631 to 4,921 s each on 16 vCPUs (AMD EPYC, Intel Xeon).", "rev-vdW-DF2 relaxation of a slab in our DFT code (87 atoms): 36 s on 16 vCPUs (AMD EPYC).", "rev-vdW-DF2 single point on a slab in our DFT code, with a search for lower electronic states, 3 runs (87 to 94 atoms): 24 to 328 s each on 16 vCPUs (AMD EPYC).", "r²SCAN+rVV10 single point on a slab in our DFT code, with a search for lower electronic states, 2 runs (87 to 94 atoms): 135 to 1,059 s each on 16 vCPUs (AMD EPYC, Intel Xeon).", "optB88-vdW single point on a slab in our DFT code, with a search for lower electronic states, 2 runs (87 to 94 atoms): 43 to 73 s each on 16 vCPUs (AMD EPYC).", "RPBE single point on a slab in our DFT code, with a search for lower electronic states, 2 runs (87 to 94 atoms): 48 to 57 s each on 16 vCPUs (AMD EPYC).", "searches for saddles and their ends with a learned potential, and not DFT (94 atoms): 19 s on one shared H100.", "rev-vdW-DF2 force constants of an adsorbate by finite differences in our DFT code, 2 runs (94 atoms): 415 to 524 s each on 16 vCPUs (AMD EPYC)."]}